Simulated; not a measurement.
{"formula": "BaAg(SeO3)2", "space_group": "C2/c", "property": "altermagnetism and spin splitting", "method": {"name": "r²SCAN", "program": "dft", "known_error": "Its classing of a given order agreed with a second analysis for all 137 antiferromagnets in our tests, so it is as sure as the calculated order and structure."}, "notes": ["The remaining notes are on the crystal's structure and ground state.", "r²SCAN can choose the wrong magnetic order, or give one to a crystal that really has none."], "caution": "The crystal's structure or ground state is in some doubt; see the notes after the results.", "values": {"is_altermagnet": false, "largest_spin_moment_within_a_sphere_μB": 0.38}, "structure": {"cell": {"a": 9.138, "b": 10.945, "c": 6.589, "beta": 107.51}, "sites": [["Ag", "4e", 0, 0.0914, 0.25], ["Ba", "4e", 0, 0.6719, 0.25], ["Se", "8f", 0.1999, 0.3675, 0.3335], ["O", "8f", 0.102, 0.1043, 0.5852], ["O", "8f", 0.141, 0.4682, 0.1362], ["O", "8f", 0.1897, 0.2335, 0.1951]], "relaxed_in": "r²SCAN", "starting_structure": "a calculated one from the Alexandria database"}, "ground_state": {"method": "r²SCAN", "program": "dft", "energy_above_hull_meV_per_atom": 105, "magnetic_order": "antiferromagnetic"}, "notes_on_the_results": {"notes": ["In the calculated order, spins are opposed in all of the Ag–Ag pairs at 3.85 Å. The real crystal's pattern can be another.", "It isn't an altermagnet, since an inversion takes one spin's atoms to the other's, which makes the two spins' bands the same at every k-point. None of the orders that were searched is one.", "The remaining notes are on the crystal's structure and ground state.", "Without a U, the gap in r²SCAN of a compound with moments on an open d shell can be several times too narrow."]}}